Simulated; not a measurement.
{"formula": "SiO2", "space_group": "R-3m", "property": "band gap under pressure", "method": {"name": "r²SCAN, from cells of slightly less and more volume with the shape and atoms relaxed, at 0 K", "program": "dft", "known_error": "In our tests of r²SCAN on nine mostly stiff crystals without moments, the gap's dE/d ln V was on average 1.0 eV from the measured one and its dE/dP 7 meV per GPa, though a soft crystal's error per GPa can be many times that."}, "notes": ["The remaining notes are on the crystal's structure and ground state.", "The gap in r²SCAN is typically 20 to 30% too narrow, by our tests."], "caution": "Some of these results are doubtful; see the notes after them.", "values": {"gap_slope_with_pressure_meV_per_GPa": null, "gap_slope_with_log_volume_eV": null, "least_direct_gap_slope_with_log_volume_eV": null, "hydrostatic_bulk_modulus_GPa": 63.5}, "measured": ["Measured on SiO2 (P42/mnm): bulk modulus 300 GPa (polycrystal, ultrasonic velocities and Archimedes density).", "Measured on SiO2 (amorphous, fused silica): bulk modulus 38 GPa.", "Measured on SiO2 (phase not stated): bulk modulus 37.8 GPa (298 K, crystalline, molar volume 22.69 cm3)."], "structure": {"cell": {"a": 13.601, "c": 14.837}, "sites": [["Si", "36i", 0.0001, 0.2287, 0.1043], ["O", "18f", 0.2624, 0, 0], ["O", "18g", 0.3527, 0, 0.5], ["O", "18h", 0.099, 0.901, 0.8788], ["O", "18h", 0.1201, 0.8799, 0.1304]], "relaxed_in": "r²SCAN", "starting_structure": "a calculated one from the Materials Project"}, "ground_state": {"method": "r²SCAN", "program": "dft", "energy_above_hull_meV_per_atom": 21, "band_gap_eV": 6.58, "magnetic_order": "none"}, "notes_on_the_results": {"notes": ["With 2% less and more volume (steps of 0.02 in ln V), and the shape and atoms relaxed, the pressure changes by +1.00 and −1.53 GPa, which is a bulk modulus of 63.5 GPa. Each 1% of volume changes a by 0.06% and c by 0.88%.", "The r²SCAN gap changes by −24 meV when squeezed and by −56 meV when stretched. Those make no single slope. The squeezed side alone gives a dE/d ln V of 1.21 eV and the stretched side −2.81, and neither counts as a result.", "The least direct gap changes by +40 meV when squeezed and by −58 meV when stretched. Those make no single slope. The squeezed side alone gives a dE/d ln V of −1.98 eV and the stretched side −2.89, and neither counts as a result.", "The remaining notes are on the crystal's structure and ground state.", "The crystal lies 21 meV per atom above another structure of this formula, a measured one (COD 9005017) in space group P3_221."]}, "run_times": {"this_property": ["r²SCAN relaxation in a fixed cell, 7 runs (36 atoms, 54 k-points): from 23 s (4 steps) to 35 s (6 steps) on 16 vCPUs (AMD EPYC), summing to 3.3 min.", "r²SCAN single point with band energies, 3 runs (36 atoms, 3×3×3 k-mesh): from 8 s (bands at 8 k-points) to 12 s (bands at 24 k-points) on 16 vCPUs (AMD EPYC), summing to 29 s.", "Together these used 61 vCPU-minutes."]}}